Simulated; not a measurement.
{"formula": "Cs3AcU2Se6", "space_group": "C2/m", "property": "refractive index and optical absorption", "method": {"name": "r²SCAN+rVV10 by independent particles, moved to HSE06's gap, without excitons, local fields, phonons or spin–orbit coupling", "program": "dft", "known_error": "We have no test on magnets, and in our tests on 54 other crystals with direct gaps over 1.2 eV, it missed the refractive index measured below the gap by 3% on average."}, "notes": ["Spin–orbit coupling, which is left out, splits a partly filled f shell, and may change the gap and this spectrum markedly.", "The onsets share the error of HSE06's gap. We have no test on such magnets, and in our tests on four magnetic dioxides of actinides HSE06 missed the measured gap by 0.3 eV on average.", "Coordinates of k are in the reciprocal axes of the conventional cell.", "The remaining notes are on the crystal's structure and ground state.", "A partly filled 5f shell has several states in r²SCAN, and a calculation can end in one that is up to 0.1 eV per atom above the lowest, with another gap and another ranking of the magnetic orders.", "The ground state's moments on uranium are the spins alone, without the orbital moments that spin–orbit coupling brings. The real moments on uranium, and their order, may be quite different, or they may vanish.", "r²SCAN puts the filled 5f levels of uranium too high and the empty ones too low, so the real gap may be much wider than r²SCAN's.", "r²SCAN+rVV10 can choose the wrong magnetic order, or give one to a crystal that really has none."], "caution": "Some of these results are doubtful; see the notes after them.", "structure": {"cell": {"a": 7.678, "b": 13.322, "c": 8.723, "beta": 107.15}, "sites": [["Cs", "2a", 0, 0, 0], ["Cs", "4g", 0, 0.3362, 0], ["Ac", "2d", 0, 0.5, 0.5], ["U", "4h", 0, 0.1668, 0.5], ["Se", "4i", 0.2179, 0, 0.6923], ["Se", "8j", 0.2378, 0.327, 0.694]], "relaxed_in": "r²SCAN+rVV10", "starting_structure": "a calculated one from the Alexandria database"}, "values": {"refractive_index_at_long_wavelengths": 2.5, "electronic_permittivity": 6.23, "refractive_index_at_589_nm": 2.03, "refractive_index_at_589_nm_by_polarisation": {"along b": 1.87, "at 8° from a": 1.99, "nearly perpendicular to the ab plane": 2.24}, "birefringence_at_long_wavelengths": 0.445, "birefringence_at_589_nm": 0.362, "abbe_number": null, "onset_of_direct_absorption_at_1_per_μm_eV": 1.09, "onset_above_band_gap_eV": 0.01, "onset_of_direct_absorption_at_10_per_μm_eV": 1.49, "direct_absorption_at_589_nm_per_μm": 6.1, "efficiency_of_an_ideal_solar_cell_0.5_μm_thick_by_direct_absorption_percent": 32.0}, "ground_state": {"method": "r²SCAN+rVV10", "program": "dft", "energy_above_hull_meV_per_atom": 7, "magnetic_order": "ferromagnetic"}, "notes_on_the_results": {"notes": ["Every transition is moved up by 0.86 eV, which makes the least direct gap 1.09 eV, as in HSE06. That is also its band gap, to within 0.02 eV.", "The transition across r²SCAN+rVV10's least direct gap, at the zone-boundary point k = (0, 1, 0), is forbidden or nearly so: its Kane energy 2|p|²/m is under 0.01 eV. The first transition at that point whose mean Kane energy is 1 eV or more lies 2.56 eV higher.", "Some polarisation reaches 1 per μm at 1.09 eV, and at 1.19 eV all of them do, a spread of 0.09 eV. The first polarisation lies at 3° from a and the last nearly perpendicular to the ab plane, 88° apart.", "Up to 8 eV, the mean ε₂, smoothed by 0.1 eV, has peaks of 3.4 at 1.4 eV and 5.0 at 5.5 eV.", "Light of 589 nm lies above the direct gap, so the index there is the real part of a complex one, which we haven't tested and which can change fast with the wavelength. The mean index doesn't rise from 656 nm to 486, where it is 2.08 and 2.04, so it has no Abbe number.", "Sunlight (AM1.5G) offers 44.5 mA/cm² above the band gap of 1.08 eV, of which a film 500 nm thick on a mirror, with no reflection at its front, absorbs 44.1. With only the radiative loss of a perfect absorber with that gap, a film's efficiency would be 32.0%. That is as uncertain as the absorption near the edge.", "The shift exceeds the gap that it corrects, so the strength of the absorption near the edge is uncertain. Where that absorption is strong, the index is uncertain too, even at long wavelengths. In a magnet one shift for all transitions is crude, and those within an ion's own shell, which colour many such crystals, are missing. With uranium, spin–orbit coupling could lower the edge by anything from almost nothing to about 1.2 eV, and no value from this spectrum is corrected for that. If p, d or f levels of uranium form a band edge, spin–orbit coupling mixes them, which can brighten a weak or forbidden transition, though not one that parity forbids, and can shrink the spread between polarisations. r²SCAN+rVV10 misplaces the f levels of uranium, so the transitions from or to them are unreliable."]}, "run_times": {"this_property": ["HSE06 single point with band energies, with its SCF unconverged, 2 runs (12 atoms, 18 k-points, bands at 6 k-points, spin-polarised): 2.3 to 2.4 min each on 32 vCPUs (Intel Xeon).", "PBEsol+U single point, 2 runs (12 atoms, 8 k-points, spin-polarised): 33 s to 3.6 min each on 4 vCPUs (Intel Xeon).", "PBEsol+U search for the lowest filling of the orbitals (12 atoms, 8 k-points, spin-polarised, light settings): 4.1 min on 4 vCPUs (Intel Xeon).", "HSE06 single point with band energies (12 atoms, 18 k-points, bands at 6 k-points, spin-polarised): 8.0 min on 32 vCPUs (Intel Xeon).", "r²SCAN+rVV10 single point with independent-particle optics, 2 runs (12 atoms, 100 k-points, spin-polarised): 4.5 min (1 k-point for the optics, 53 empty bands) and 38 min (109 empty bands, k·p interpolation between the k-points) on 16 vCPUs.", "Together these used 19 vCPU-hours."]}}